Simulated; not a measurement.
{"reaction": "GeH3(NHMe) → GeH3 + NHMe", "what": "Loss of NHMe from (methylamino)germane as a radical, in the gas", "ligands": {"NHMe": "methylamido"}, "about": "Each species is calculated as one uncharged molecule in vacuum, in its lowest form found, whatever its form in a real solid, liquid or vapour. Molecules are chosen to fill series, and some have never been made.", "series": ["Loss of NHMe from MH3(NHMe) as a radical, in the gas", "Loss of X from GeH3X as a radical, in the gas", "Loss of NHMe from Ge(NHMe)Z3 as a radical, in the gas"], "method": {"program": "The DFT code, in Gaussian basis sets, with all electrons and scalar relativity (X2C).", "structures": "Shapes, conformers and spins were searched with the learned potential OrbMol-v2. The lowest few of each spin were then relaxed in PBE0-D3(BJ), which also gave the harmonic vibrations. That used x2c-TZVPPall on C and H, and the energies' basis on other atoms.", "energies": "Single points on those structures, each with a search for lower electronic states, in x2c-TZVPPall (quadruple zeta from K on) with added diffuse functions, and with no counterpoise correction. Open shells are unrestricted, and so is a singlet where that lowers it. Each species has the spin that is lowest in ωB97M-V, which is the main method. ωB97M(2) is a double hybrid.", "CCSD(T)": "On restricted Hartree–Fock orbitals, in x2c-TZVPPall, plus MP2's change on going to x2c-QZVPPall with added diffuse functions. Hf to Hg instead have cc-pwCVTZ-PP and cc-pwCVQZ-PP, with core potentials. The valence is correlated, with any shells just under it, and the rest is frozen. It isn't extrapolated to a complete basis.", "thermal_terms": "An ideal gas at 1 bar, of rigid rotors with PBE0-D3(BJ)'s unscaled harmonic vibrations. The entropy of modes under about 100 cm⁻¹ is damped by Grimme's formula. Only one conformer counts, so entropies and free energies of floppy molecules are rough. All the methods share these terms, and the spin–orbit shift.", "charges_and_bond_orders": "Intrinsic charges and spin populations come from the DFT code's own form of intrinsic atomic orbitals, and bond orders are Wiberg–Mayer indices in similar orbitals.", "spin_orbit_coupling": "Only degenerate radicals' first-order lowering is counted, from their PBE0 orbitals, or for a free atom from the DFT code's built-in PBE atom."}, "check_against_measurements": "This reaction counts as unchecked, as the check had too few cases like it. On 36 measured main-group bond enthalpies (nearly all to H, halogens or alkyls, and none of them to Ga or In), ωB97M-V is off by a mean of 10 kJ/mol (3.1%), and passes the marks that were set beforehand.", "check_of_the_search": "Of 139 random reactions that were searched again, with 2.5 times the effort and other random starts, 0 of 263 species and 2 of 32 saddles came out over 4 kJ/mol lower. The largest fall in a barrier was 41 kJ/mol (13%). The reaction enthalpies moved by a mean of 0.1 kJ/mol (0.04%). That leaves out 1 whose repeat hadn't ended.", "products_less_reactants": {"enthalpy_at_298_K_kJ_per_mol": {"ωB97M-V": 316.2, "PBE0-D3(BJ)": 307.0, "r²SCAN-D4": 293.3, "ωB97M(2)": 326.9, "CCSD(T)": 323.5}, "agreement": "The 5 values agree on its sign. They span 34 kJ/mol, or 11% of ωB97M-V's.", "its_parts_kJ_per_mol": {"ωB97M-V electronic energy": 333.0, "spin–orbit shift": 0.0, "PBE0-D3(BJ) zero-point energy": -21.9, "heating to 298 K": 5.0}, "PBE0-D3(BJ)_entropy_at_298_K_J_per_mol_K": 160, "ωB97M-V_Gibbs_energy_at_1_bar_kJ_per_mol": {"298 K": 269, "500 K": 236, "700 K": 204}, "D3(BJ)_dispersion's_part_of_PBE0's_value_kJ_per_mol": 6.4}, "the_broken_bond_in_PBE0-D3(BJ)": {"ligand": "NHMe", "distances_Å": {"Ge–N": 1.834}, "bond_order": 0.91, "relaxed_force_constant_N_per_m": 323, "ligand's_intrinsic_charge_e": -0.32, "ligand's_Bader_charge_e": -0.53, "electronic_energy_to_part_the_unrelaxed_fragments_kJ_per_mol": 328, "their_relaxation_afterwards_kJ_per_mol": {"the rest": -1, "the ligand": -5}}, "ceilings_on_the_rate": {"method": "A rough ceiling, as no path was searched: the equilibrium constant, times the rate at which the two products would rejoin if every collision of hard spheres 5 Å across did so, and at most kT/h. A barrier to rejoining, a change of spin or the need to line up makes the real rate lower, perhaps by powers of ten. It's the forward rate alone, in the high-pressure limit, so a small molecule at a reactor's pressure can be far slower, and a surface far faster. The rates aren't checked against measurements, and an error of 10 kJ/mol changes one 8-fold at 300 °C. The methods share their entropies, whose error can be tenfold too, and isn't in the spread.", "200 °C": {"log10_of_the_rate_per_s": {"ωB97M-V": -16.6, "PBE0-D3(BJ)": -15.6, "r²SCAN-D4": -14.1, "ωB97M(2)": -17.8, "CCSD(T)": -17.4}, "spread_across_methods_in_powers_of_ten": 3.7, "in_ωB97M-V": {"set_by": "the products' parting", "ΔH_kJ_per_mol": 316, "log10_of_the_prefactor_of_exp(−ΔH/RT)_per_s": 18.3}}, "300 °C": {"log10_of_the_rate_per_s": {"ωB97M-V": -10.6, "PBE0-D3(BJ)": -9.7, "r²SCAN-D4": -8.5, "ωB97M(2)": -11.5, "CCSD(T)": -11.2}, "spread_across_methods_in_powers_of_ten": 3.1, "in_ωB97M-V": {"set_by": "the products' parting", "ΔH_kJ_per_mol": 315, "log10_of_the_prefactor_of_exp(−ΔH/RT)_per_s": 18.2}}, "400 °C": {"log10_of_the_rate_per_s": {"ωB97M-V": -6.3, "PBE0-D3(BJ)": -5.6, "r²SCAN-D4": -4.5, "ωB97M(2)": -7.1, "CCSD(T)": -6.9}, "spread_across_methods_in_powers_of_ten": 2.6, "in_ωB97M-V": {"set_by": "the products' parting", "ΔH_kJ_per_mol": 315, "log10_of_the_prefactor_of_exp(−ΔH/RT)_per_s": 18.1}}}, "species": [{"species": "GeH3(NHMe)", "name": "(methylamino)germane", "formula": "CH7GeN", "spin": "singlet", "starts_relaxed": {"by the learned potential": 16, "by DFT, until clearly higher": 1}, "in_PBE0-D3(BJ)": {"bonds_to_the_centre": [{"ligand": "H", "count": 2, "distances_Å": {"Ge–H": 1.528}, "bond_order": 0.95, "relaxed_force_constant_N_per_m": 269, "ligand's_intrinsic_charge_e": -0.1}, {"ligand": "H", "count": 1, "distances_Å": {"Ge–H": 1.54}, "bond_order": 0.91, "relaxed_force_constant_N_per_m": 252, "ligand's_intrinsic_charge_e": -0.13}, {"ligand": "NHMe", "count": 1, "distances_Å": {"Ge–N": 1.834}, "bond_order": 0.91, "relaxed_force_constant_N_per_m": 323, "ligand's_intrinsic_charge_e": -0.32}], "angles_degrees": {"H–Ge–H": [109, 110, 112], "H–Ge–N": [107, 113]}, "centre's_charge_e": {"intrinsic": 0.63, "Bader": 1.6}, "dipole_moment_D": 0.85, "highest_filled_level_eV": -6.68, "orbital_gap_eV": 6.43, "zero_point_energy_kJ_per_mol": 203.1, "entropy_at_298_K_J_per_mol_K": 315, "strongest_harmonic_infrared_bands_[cm⁻¹,km/mol]": [[533, 90], [849, 119], [2085, 165], [2152, 86], [2164, 128]], "atoms_Å": "Ge 0.000 0.000 0.000; H -0.026 -0.106 -1.524; H -0.888 1.185 0.423; H 1.418 0.206 0.525; C -1.962 -1.986 0.352; N -0.594 -1.608 0.652; H -2.726 -1.344 0.812; H -2.119 -1.959 -0.729; H -2.149 -3.013 0.675; H -0.379 -1.733 1.630"}}, {"species": "GeH3", "name": "germanium trihydride", "formula": "H3Ge", "spin": "doublet", "⟨S²⟩_in_ωB97M-V": 0.751, "starts_relaxed": {"by the learned potential": 16, "by DFT, until clearly higher": 3}, "in_PBE0-D3(BJ)": {"bonds_to_the_centre": [{"ligand": "H", "count": 3, "distances_Å": {"Ge–H": 1.531}, "bond_order": 0.98, "relaxed_force_constant_N_per_m": 261, "ligand's_intrinsic_charge_e": -0.07}], "angles_degrees": {"H–Ge–H": [111]}, "centre's_charge_e": {"intrinsic": 0.21, "Bader": 0.98}, "centre's_intrinsic_spin_population": 0.97, "dipole_moment_D": 0.02, "highest_filled_level_eV": -6.28, "orbital_gap_eV": 3.5, "zero_point_energy_kJ_per_mol": 52.6, "entropy_at_298_K_J_per_mol_K": 230, "strongest_harmonic_infrared_bands_[cm⁻¹,km/mol]": [[697, 41], [858, 100], [2096, 14], [2142, 283]], "atoms_Å": "Ge 0.000 0.000 0.000; H -1.111 -0.764 -0.724; H 1.319 -0.076 -0.774; H -0.406 1.453 0.260"}}, {"species": "NHMe", "name": "methylaminyl radical", "formula": "CH4N", "smiles": "C[NH]", "spin": "doublet", "⟨S²⟩_in_ωB97M-V": 0.754}], "run_times": ["search over shapes, conformers and spins, with the learned potential OrbMol-v2, 3 runs (4 to 10 atoms): 13 to 33 s each on 4 vCPUs (AMD EPYC, Intel Xeon).", "PBE0-D3(BJ) relaxations and vibrations, in the DFT code, 3 runs (4 to 10 atoms): 23 to 108 s each on 4 vCPUs (AMD EPYC).", "single points in four functionals, with PBE0's charges and bond orders, in the DFT code, 3 runs (4 to 10 atoms): 13 to 68 s each on 4 vCPUs (AMD EPYC).", "CCSD(T) in a triple-zeta basis, and MP2 in a quadruple-zeta one, in the DFT code (10 atoms): 25 s on 8 vCPUs (AMD EPYC).", "CCSD(T) in a triple-zeta basis, and MP2 in a quadruple-zeta one, in the DFT code, 2 runs (4 to 6 atoms): 5 to 11 s each on 4 vCPUs (AMD EPYC).", "PBE0-D3(BJ) single points of the two unrelaxed fragments, in the DFT code (4 atoms): 6 s on 4 vCPUs (AMD EPYC)."]}